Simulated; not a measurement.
{"formula": "Cr5B3", "space_group": "I4/mcm", "property": "relaxed structure and ground state", "method": {"name": "PBE", "program": "dft", "in_general": "The crystal is relaxed with density functional theory in a plane-wave PAW code, using PBE, a GGA functional, with spin. DFT starts from a learned potential's guess (PET-MAD or PET-OMat) where that lies near the starting structure, and from the starting structure too where the guess goes far. A few collinear magnetic orders are tried wherever a moment survives, and the relaxation keeps the starting symmetry unless such an order lowers it. All this is at 0 K, for perfectly ordered crystals, without zero-point energy, spin–orbit coupling, a Hubbard U or long-range dispersion forces."}, "values": {"volume_Å3_per_atom": 9.18, "density_g_per_cm3": 6.61, "formation_energy_eV_per_atom": -0.423, "band_gap_eV": 0.0, "magnetic_order": "none"}, "structure": {"cell": {"a": 5.434, "c": 9.947}, "sites": [["Cr", "4c", 0, 0, 0], ["Cr", "16l", 0.1713, 0.6713, 0.146], ["B", "4a", 0, 0, 0.25], ["B", "8h", 0.3821, 0.8821, 0]], "relaxed_in": "PBE", "starting_structure": "a calculated one from the Materials Project", "before_relaxation": {"space_group": "I4/mcm", "cell": {"a": 5.41, "c": 9.864}, "sites": [["Cr", "4c", 0, 0, 0], ["Cr", "16l", 0.1711, 0.6711, 0.146], ["B", "4a", 0, 0, 0.25], ["B", "8h", 0.3819, 0.8819, 0]]}}, "notes_on_the_results": {"notes": ["Relaxed Cr₅B₃: space group I4/mcm, 16 atoms in the primitive cell, 9.18 Å³ per atom, 6.61 g/cm³", "Neighbours: Cr1 has 6 B (4 at 2.17 and 2 at 2.49 Å) and 8 Cr at 2.48 Å [CrB₆ octahedron, uneven bonds]. Cr2 has 5 B (2 at 2.16, 1 at 2.18 and 2 at 2.26 Å) and 11 Cr at 2.40 to 2.91 Å. B1 has 10 Cr (8 at 2.26 and 2 at 2.49 Å). B2 has 1 B at 1.81 Å and 8 Cr (4 at 2.16, 2 at 2.17 and 2 at 2.18 Å).", "Formation energy: −0.423 eV per atom, from antiferromagnetic bcc Cr (space group Im-3m) and α-rhombohedral B (space group R-3m).", "Magnetism: no moments. No lower state came from starting with parallel or opposed spins.", "Band gap (PBE): none, so it is a metal. The density of states at the Fermi level, averaged over about 0.1 eV, is 0.78 per eV per atom."]}, "run_times": {"this_calculation": ["The learned potential PET-OMat, first guess at the structure, which DFT may not use (16 atoms): 9 s on 4 vCPUs (AMD EPYC).", "PBE single point, 16 runs: from 5 s (16 atoms, 75 k-points, spin-polarised) to 26 s (32 atoms, 128 k-points, spin-polarised, light settings) on 4 vCPUs (AMD EPYC), summing to 3.0 min.", "PBE single point, 4 runs (spin-polarised, light settings): from 6 s (16 atoms, 245 k-points) to 36 s (16 atoms, 200 k-points) on 16 vCPUs, summing to 64 s.", "PBE relaxation (16 atoms, 245 k-points, 6 steps): 9 s on 4 vCPUs (AMD EPYC).", "PBE single point with band energies (16 atoms, 288 k-points, bands at 153 k-points): 7 s on 16 vCPUs (AMD EPYC).", "Together these used 32 vCPU-minutes."]}}